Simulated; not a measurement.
{"formula": "Ni3RhPt4", "space_group": "I4/mmm", "property": "relaxed structure and formation energy", "method": {"name": "r²SCAN", "program": "dft", "known_error": "On magnetic metals in our tests, it missed measured formation enthalpies by 0.08 eV per atom and volumes by 2% on average. Its competing phases and elements may have used any of our builds. Put on one zero, their energies agreed within 0.13 meV per atom in nine of ten, but about one magnetic run in fifty ended in another state."}, "notes": ["A learned potential took the relaxation's first steps, and DFT finished it. No distortion of lower symmetry was looked for, except any that an order of spins or orbitals brings, so the crystal may be unstable against one.", "The values with spin–orbit coupling rest on a further run, with no atom moved and the spins started along c. All the others leave it out.", "The hull is built from a list of measured and predicted phases of these elements, in the same method. Most of those were relaxed by a learned potential and then loosely by DFT, which in a few left the potential's cell as it was.", "In our tests the cohesive energies of 22 transition metals missed by 0.4 eV per atom on average, and a compound carries its elements' errors in proportion.", "The states at the Fermi level are averaged over about 0.1 eV.", "A label such as Ni1 counts that element's sites, in the structure's order.", "The formation energy is relative to ferromagnetic fcc Ni, fcc Rh and fcc Pt.", "Our list of phases has no other structure of this formula, so none was compared.", "r²SCAN can give a metal moments that are too large, or that the real one lacks, and can choose the wrong order."], "structure": {"cell": {"a": 3.824, "c": 14.808}, "sites": [["Ni", "2a", 0, 0, 0], ["Ni", "4e", 0, 0, 0.249], ["Rh", "2b", 0, 0, 0.5], ["Pt", "8g", 0, 0.5, 0.1292]], "relaxed_in": "r²SCAN", "before_relaxation": {"source": "a calculated one from the Alexandria database", "space_group": "I4/mmm", "cell": {"a": 3.844, "c": 14.982}, "sites": [["Ni", "2a", 0, 0, 0], ["Ni", "4e", 0, 0, 0.2502], ["Rh", "2b", 0, 0, 0.5], ["Pt", "8g", 0, 0.5, 0.1285]]}}, "values": {"formation_energy_eV_per_atom": -0.096, "energy_above_hull_meV_per_atom": 17, "cohesive_energy_eV_per_atom": 5.36, "band_gap_eV": 0.0, "states_at_fermi_level_per_eV_per_atom": 1.16, "unenhanced_sommerfeld_coefficient_mJ_per_K2_per_mol_of_atoms": 2.73, "density_g_per_cm3": 16.25, "volume_Å3_per_atom": 13.53, "magnetic_order": "ferromagnetic", "kind_of_order_is_decided_in_this_method": true, "net_moment_μB_per_formula_unit": 4.94, "formation_energy_with_spin_orbit_eV_per_atom": -0.092, "band_gap_with_spin_orbit_eV": 0.0, "states_at_fermi_level_with_spin_orbit_per_eV_per_atom": 1.15, "dimensions_of_bonding": 3, "is_polar": false, "nearest_neighbours_Å": {"Ni–Pt": 2.61, "Ni–Rh": 2.7}, "neighbours": {"Ni1": "4 Rh at 2.70 Å and 8 Pt at 2.71 Å [cuboctahedron]", "Ni2": "8 Pt (4 at 2.61 and 4 at 2.63 Å) and 4 Ni at 2.70 Å [cuboctahedron]", "Rh": "4 Ni at 2.70 Å and 8 Pt at 2.71 Å [cuboctahedron]", "Pt": "6 Ni (2 at 2.61, 2 at 2.63 and 2 at 2.71 Å), 4 Pt at 2.70 Å and 2 Rh at 2.71 Å [cuboctahedron]"}, "shortest_distances_of_other_pairs_Å": {"Rh–Rh": 3.82}, "lowest_mixture_of_other_formulas": [{"formula": "NiPt", "space_group": "P4/mmm", "share_of_atoms": 0.5, "formation_energy_eV_per_atom": -0.132, "structure_is_from": "the Materials Project"}, {"formula": "NiPt2", "space_group": "I4/mmm", "share_of_atoms": 0.375, "formation_energy_eV_per_atom": -0.125, "structure_is_from": "Alexandria"}, {"formula": "Rh", "share_of_atoms": 0.125}], "energy_above_that_mixture_meV_per_atom": 17}, "run_times": {"relaxation_and_ground_state": ["The learned potential PET-OMat, first guess at the structure, which DFT may not use (8 atoms): 8 s on 4 vCPUs (Intel Xeon).", "r²SCAN single point, 21 runs: from 10 s (8 atoms, 100 k-points, spin-polarised) to 45 s (8 atoms, 784 k-points, spin-polarised) on 4 vCPUs, summing to 6.5 min.", "r²SCAN single point, 17 runs (16 atoms, spin-polarised): from 9 s to 20 s (both of those: 200 k-points, light settings) on 16 vCPUs, summing to 4.3 min.", "r²SCAN relaxation, 2 runs (spin-polarised): 13 s (8 atoms, 400 k-points, 6 steps) and 22 s (16 atoms, 196 k-points, 5 steps) on 16 vCPUs.", "r²SCAN single point with band energies (8 atoms, 784 k-points, bands at 184 k-points, spin-polarised): 12 s on 16 vCPUs (AMD EPYC).", "r²SCAN single point with density of states (8 atoms, 243 k-points, 1,944-point k-mesh for the density of states, spin-polarised): 15 s on 16 vCPUs (AMD EPYC).", "r²SCAN+SOC single point with density of states (8 atoms, 243 k-points, 1,944-point k-mesh for the density of states): 58 s on 16 vCPUs (Intel Xeon).", "Together these used 2.1 vCPU-hours."]}}